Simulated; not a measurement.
{"formula": "BaSrGe2", "space_group": "Pmc2_1", "property": "electric field gradients and quadrupole couplings", "method": {"name": "r²SCAN", "program": "dft", "known_error": "In our tests on 74 crystals, 83 quadrupole couplings of various elements lay typically 10% from the measured ones, and within 25% four times in five, though small ones can be far off."}, "notes": ["The gradients are for atoms at rest. Vzz is the tensor's principal value of largest size. A coupling is the size of eQVzz/h, for the isotope's tabulated quadrupole moment Q (Stone, IAEA, INDC(NDS)-0833, 2021). A site's number counts its element's sites in the structure's order."], "caution": "Some of these results are doubtful; see the notes after them.", "values": {"sites": {"Ba": {"Vzz_1e21_V_per_m2": 7.31, "asymmetry": 0.84, "Vzz_axis": "at 16° to its shortest bond (to Ge)", "isotope": "137Ba", "quadrupole_coupling_size_MHz": 41.7, "highest_NQR_line_MHz": 23.2}, "Sr": {"Vzz_1e21_V_per_m2": 5.68, "asymmetry": 0.11, "isotope": "87Sr", "quadrupole_coupling_size_MHz": 41.9, "highest_NQR_line_MHz": 6.98}, "Ge1": {"Vzz_1e21_V_per_m2": -10.9, "asymmetry": 0.83, "isotope": "73Ge", "quadrupole_coupling_size_MHz": 51.7, "highest_NQR_line_MHz": 8.12}, "Ge2": {"Vzz_1e21_V_per_m2": -13.2, "asymmetry": 0.51, "isotope": "73Ge", "quadrupole_coupling_size_MHz": 62.7, "highest_NQR_line_MHz": 10.2}}}, "structure": {"cell": {"a": 4.23, "b": 6.328, "c": 9.195}, "sites": [["Ba", "2a", 0, 0.1391, 0], ["Sr", "2b", 0.5, 0.3626, 0.3666], ["Ge", "2a", 0, 0.3745, 0.65], ["Ge", "2b", 0.5, 0.1441, 0.7098]], "relaxed_in": "r²SCAN", "starting_structure": "a calculated one from the Alexandria database"}, "ground_state": {"method": "r²SCAN", "program": "dft", "energy_above_hull_meV_per_atom": 30, "magnetic_order": "none"}, "notes_on_the_results": {"notes": ["At Sr, Ge1 and Ge2, a coarser mesh of k-points may change the gradient by up to a quarter, or by 0.04 × 10²¹ V/m² where it is small.", "Where the asymmetry is near 1, Vzz's sign and axis say little."]}, "run_times": {"this_property": ["r²SCAN single point with electric field gradients, 2 runs (8 atoms): 20 s (770 k-points) and 43 s (1,680 k-points) on 16 vCPUs (AMD EPYC)."]}}